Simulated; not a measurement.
{"formula": "ScMnCoP2", "space_group": "I-4m2", "property": "Bader charges", "method": {"name": "r²SCAN, with Bader's analysis of the density", "program": "our DFT code", "known_error": "In our tests on over 100 crystals, our DFT code's and VASP's mean charges of an element differed by 0.01 e in the median, and by about 0.3 e at most, in perchlorates, where our DFT code's match a calculation with all the electrons."}, "notes": ["A Bader charge is not an oxidation state: in a salt it's usually smaller, and in an alloy it also counts how the atoms share the space.", "Our own script averages the atoms' charges, and gives any maximum of the density on a bond between two like atoms of a non-metal or metalloid to those atoms.", "Electrons between the atoms, as in an electride, count as an atom's unless the density has a maximum there.", "The remaining notes are on the crystal's structure and ground state.", "r²SCAN puts the magnetic metals Cr, Fe and Co too low in energy beside many of their compounds, so one that has been made can seem unstable, most of all where that element is among its competing phases."], "structure": {"cell": {"a": 3.74, "c": 9.142}, "sites": [["Sc", "2a", 0, 0, 0], ["Mn", "2c", 0, 0.5, 0.25], ["Co", "2d", 0, 0.5, 0.75], ["P", "4e", 0, 0, 0.3735]], "relaxed_in": "r²SCAN", "starting_structure": "a calculated one from the Alexandria database"}, "values": {"mean_charges_e": {"Sc": 1.62, "Mn": 0.26, "Co": -0.14, "P": -0.87}, "mean_basin_volumes_Å3": {"Sc": 10.4, "Mn": 10.7, "Co": 11.3, "P": 15.8}}, "ground_state": {"method": "r²SCAN", "program": "our DFT code", "energy_above_hull_meV_per_atom": 159, "magnetic_order": "none"}, "run_times": {"this_property": ["Our DFT code, r²SCAN single point with Bader charges (5 atoms, 1,600 k-points): 21 s on 4 vCPUs (AMD EPYC)."]}}